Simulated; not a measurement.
{"formula": "Tm5V2O12", "space_group": "C2/m", "property": "relaxed structure and formation energy", "method": {"name": "r²SCAN+U (U = 1 eV on V)", "program": "our DFT code", "known_error": "On oxides and halides with a U in our tests, it missed measured formation enthalpies by 0.03 eV per atom and volumes by 1% on average. Its competing phases and elements may have used any of our builds. Put on one zero, their energies agreed within 0.13 meV per atom in nine of ten, but about one magnetic run in fifty ended in another state."}, "notes": ["A learned potential took the relaxation's first steps, and DFT finished it. No distortion of lower symmetry was looked for, except any that an order of spins or orbitals brings, so the crystal may be unstable against one.", "The hull is built from a list of measured and predicted phases of these elements, in the same method. Most of those were relaxed by a learned potential and then loosely by DFT, which in a few left the potential's cell as it was.", "The energies of the metals with a U, and of O₂, F₂ and Cl₂, each have a shift that is fitted to measured formation enthalpies.", "A label such as Tm1 counts that element's sites, in the structure's order.", "The formation energy is relative to hcp Tm (taken without spin, though weak 5d moments would lower that metal by about 25 meV per atom in r²SCAN with 4f frozen), V's fitted energy and O₂'s fitted energy.", "Our list of phases has no other structure of this formula, so none was compared.", "Tm is calculated as trivalent, with its 4f electrons held in the core, so their moment and levels are left out. Its PAW file is pslibrary's, regenerated with an added f projector that was set by agreement with VASP.", "Holding 4f in the core leaves false steps in formation energy from one lanthanide to the next. In our tests against measurement, and relative to La₂O₃, the sesquioxides in plain r²SCAN are bound too weakly by 0.4 eV for each Pr, 0.25 for Nd and 0.1 for Sm, and too strongly by up to 0.1 for Tb to Er and 0.2 for Tm. Gd's and Lu's, with 4f in the valence, are 0.15 and 0.2 too weak on that scale. The steps are smaller in alloys. The energy above the hull mostly cancels these steps. A frozen 4f shell overstates the lanthanides' contraction. In our r²SCAN tests against measured cells, insulators' volumes were typically 2% too large with Pr or Nd and 1 to 2% too small with Dy to Tm, against 0.5% too large with Y, La or Lu. Tm's empty 4f level may really lie below the conduction band, and narrow the gap.", "Its gap is called direct or indirect in the zone of the magnetic cell, which is twice as large as the crystal's primitive cell and folds its bands.", "In our tests on six oxides and oxyhalides of Ti or V with one d electron, the gap in r²SCAN with a U was 0.1 to 0.7 eV too narrow in three, but about 0.8 too wide in the three whose measured gaps are only 0.1 to 0.2 eV.", "r²SCAN+U can choose the wrong magnetic order, or give one to a crystal that really has none.", "A U can give moments to a compound with one d electron that really has none, as it does the metal SrVO₃, and VO₂, whose ions really pair."], "values": {"formation_energy_eV_per_atom": -3.596, "energy_above_hull_meV_per_atom": 7, "band_gap_eV": 1.17, "gap_is_direct": false, "least_direct_gap_eV": 1.18, "density_g_per_cm3": 8.24, "volume_Å3_per_atom": 12.08, "magnetic_order_without_4f_moments": "antiferromagnetic", "kind_of_order_is_decided_in_this_method": true, "net_moment_without_4f_moments_μB_per_formula_unit": 0.0, "dimensions_of_bonding": 3, "is_polar": false, "nearest_neighbours_Å": {"V–O": 1.83, "Tm–O": 2.23}, "neighbours": {"Tm1": "6 O (2 at 2.23 and 4 at 2.25 Å) [TmO₆ octahedron, angles 78 to 102°]", "Tm2 and Tm3": "7 O at 2.23 to 2.36 Å", "V": "6 O (2 at 1.83, 2 at 1.88 and 2 at 1.99 Å) [VO₆ octahedron, angles 82 to 94°]", "O1": "2 V at 1.88 Å (89° apart) and 1 Tm at 2.23 Å", "O2": "2 V at 1.99 Å (98° apart) and 2 Tm at 2.23 and 2.28 Å", "O3": "4 Tm (1 at 2.23, 1 at 2.24 and 2 at 2.25 Å)", "O4": "1 V at 1.83 Å and 3 Tm (1 at 2.26, 1 at 2.34 and 1 at 2.36 Å)"}, "shortest_distances_of_other_pairs_Å": {"V–V": 2.64, "Tm–V": 3.24, "Tm–Tm": 3.37}, "lowest_mixture_of_other_formulas": [{"formula": "TmVO4", "space_group": "I4_1/amd", "share_of_atoms": 0.474, "formation_energy_eV_per_atom": -3.257, "structure_is_from": "the Materials Project"}, {"formula": "Tm2O3", "space_group": "Ia-3", "share_of_atoms": 0.395, "formation_energy_eV_per_atom": -4.104, "structure_is_from": "the Materials Project"}, {"formula": "TmVO3", "space_group": "Pnma", "share_of_atoms": 0.132, "formation_energy_eV_per_atom": -3.345, "structure_is_from": "the Materials Project"}], "energy_above_that_mixture_meV_per_atom": 7}, "structure": {"cell": {"a": 11.93, "b": 5.658, "c": 7.132, "beta": 107.51}, "sites": [["Tm", "2a", 0, 0, 0], ["Tm", "4i", 0.3054, 0, 0.1411], ["Tm", "4i", 0.3113, 0, 0.6713], ["V", "4h", 0, 0.2332, 0.5], ["O", "4i", 0.0004, 0, 0.6874], ["O", "4i", 0.4997, 0, 0.3174], ["O", "8j", 0.1533, 0.2506, 0.0755], ["O", "8j", 0.1606, 0.2591, 0.5801]], "relaxed_in": "r²SCAN+U (U = 1 eV on V)", "before_relaxation": {"source": "a calculated one from the Alexandria database", "space_group": "C2/m", "cell": {"a": 12.058, "b": 5.725, "c": 7.211, "beta": 107.52}, "sites": [["Tm", "2a", 0, 0, 0], ["Tm", "4i", 0.3047, 0, 0.1408], ["Tm", "4i", 0.3111, 0, 0.6716], ["V", "4h", 0, 0.2335, 0.5], ["O", "4i", 0.0002, 0, 0.6892], ["O", "4i", 0.4998, 0, 0.318], ["O", "8j", 0.1532, 0.2507, 0.0751], ["O", "8j", 0.1617, 0.2591, 0.5811]]}}, "notes_on_the_results": {"notes": ["Through its 6 O, Tm1 shares edges with 2 Tm, and corners with 8 Tm (Tm–O–Tm 122 to 124°) and 4 V. Through its 7 O, Tm2 shares edges with 7 Tm and 2 V, and corners with 3 Tm. Through its 7 O, Tm3 shares edges with 6 Tm and 2 V, and corners with 3 Tm and 2 V. Through its 6 O, V shares edges with 4 Tm and 2 V, and corners with 4 Tm.", "The relaxed crystal is itself among the listed phases, one from Alexandria.", "Occupations of the d shells' natural orbitals, out of 1 for each spin, with U = 1 eV on V: V, majority 0.62, 0.38, 0.34, 0.26, 0.25 and minority 0.37, 0.34, 0.23, 0.22, 0.15."]}, "run_times": {"relaxation_and_ground_state": ["The learned potential PET-OMat, first guess at the structure, which DFT may not use (19 atoms): 11 s on 4 vCPUs (Intel Xeon).", "Our DFT code, r²SCAN+U single point, 13 runs: from 12 s (19 atoms, 60 k-points, light settings) to 2.2 min (19 atoms, 576 k-points, spin-polarised) on 4 vCPUs, summing to 9.7 min.", "Our DFT code, r²SCAN+U single point, 5 runs (spin-polarised): from 10 s (19 atoms, 72 k-points, light settings) to 1.8 min (38 atoms, 288 k-points) on 16 vCPUs, summing to 5.4 min.", "Our DFT code, r²SCAN+U single point, 3 runs (38 atoms, spin-polarised): from 4 s (50 k-points, light settings) to 10 s (288 k-points) on one H100 GPU, summing to 22 s.", "Our DFT code, r²SCAN+U relaxation (19 atoms, 100 k-points, spin-polarised, 6 steps): 5 s on one H100 GPU.", "Our DFT code, r²SCAN+U relaxation (38 atoms, 24 k-points, spin-polarised, 5 steps): 39 s on 16 vCPUs (AMD EPYC).", "Our DFT code, r²SCAN+U single point, 4 runs (spin-polarised, light settings): from 55 s (19 atoms, 60 k-points) to 2.7 min (38 atoms, 36 k-points) on 4 vCPUs (Intel Xeon), summing to 6.9 min.", "Our DFT code, r²SCAN+U single point (38 atoms, 36 k-points, spin-polarised, light settings): 7 s on one H100 GPU.", "Our DFT code, r²SCAN+U single point (76 atoms, 18 k-points, spin-polarised, light settings): 39 s on 16 vCPUs (AMD EPYC).", "Our DFT code, r²SCAN+U relaxation, 2 runs (38 atoms, spin-polarised, 8 steps): 3.4 min (120 k-points) and 6.0 min (108 k-points) on 16 vCPUs (AMD EPYC).", "Our DFT code, r²SCAN+U single point with band energies (38 atoms, 288 k-points, bands at 90 k-points, spin-polarised): 9 s on one H100 GPU.", "Our DFT code, r²SCAN+U single point with band energies (38 atoms, 288 k-points, bands at 74 k-points, spin-polarised): 3.5 min on 16 vCPUs (AMD EPYC).", "Together these used 6.4 vCPU-hours and 43 s of an H100."]}}